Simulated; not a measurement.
{"formula": "SrYCuTe2Se", "space_group": "Cmcm", "property": "spin–orbit splittings at the band edges", "method": {"name": "r²SCAN with spin–orbit coupling", "program": "dft", "known_error": "In our tests on 11 semiconductors with no atom heavier than tellurium, r²SCAN's split-off energies were typically 5% under the measured ones (in Carrier and Wei, arXiv:cond-mat/0403409), while its gaps are usually too narrow, and its spin splittings have had only one test against measurement (Sakano et al., arXiv:1205.3005)."}, "notes": ["The bands, and so the gap, were made self-consistent with spin–orbit coupling, with no atom moved.", "The crystal has an inversion, which with time reversal keeps every level twofold, so no band's spins are split.", "Coordinates of k are in the reciprocal axes of the conventional cell.", "The remaining notes are on the crystal's structure and ground state.", "r²SCAN+rVV10 puts Cu's and Ag's filled d levels too high, so such a compound's gap is typically 0.6 to 1.1 eV too narrow, and can close.", "With spin–orbit coupling a gap in r²SCAN+rVV10 is usually too narrow, so it needn't be nearer the real one than the gap without."], "caution": "Some of these results are doubtful; see the notes after them.", "values": {"r²SCAN_gap_without_the_coupling_eV": 0.91, "r²SCAN_gap_with_the_coupling_eV": 0.75, "valence_top_at": "Γ", "conduction_bottom_at": "zone-boundary point k = (0, 1, 0)", "valence_spin_splitting_meV": 0, "valence_spin_splitting_coefficient_α_eV_Å": 0, "conduction_spin_splitting_meV": 0, "conduction_spin_splitting_coefficient_α_eV_Å": 0}, "structure": {"cell": {"a": 4.257, "b": 14.279, "c": 10.74}, "sites": [["Sr", "4c", 0, 0.2684, 0.25], ["Y", "4a", 0, 0, 0], ["Cu", "4c", 0, 0.5256, 0.25], ["Te", "8f", 0, 0.3551, 0.5647], ["Se", "4c", 0, 0.9302, 0.25]], "relaxed_in": "r²SCAN+rVV10", "starting_structure": "a calculated one from the Open Quantum Materials Database"}, "ground_state": {"method": "r²SCAN+rVV10", "program": "dft", "energy_above_hull_meV_per_atom": 8, "magnetic_order": "none"}, "notes_on_the_results": {"notes": ["Without the coupling, the valence edge at Γ has three levels within 165 meV. With it, the second pair of levels there lies 94 meV lower than the first, and the third 416 meV lower. The closest fit to one threefold level has a split-off energy of 343 meV. That doesn't count as a value, since without the coupling another level lies only 206 meV beyond them, and may be among those pairs.", "Without the coupling, the conduction edge isn't a threefold level that lies clear of the other bands, so it gets no split-off energy."]}, "run_times": {"this_property": ["r²SCAN single point, 2 runs (12 atoms): 12 s (48 k-points) and 23 s (144 k-points) on 4 vCPUs (AMD EPYC).", "r²SCAN single point with band energies (12 atoms, 80 k-points, bands at 99 k-points): 15 s on 16 vCPUs (AMD EPYC).", "r²SCAN single point with band energies (12 atoms, 80 k-points, bands at 8 k-points): 18 s on 4 vCPUs (AMD EPYC).", "r²SCAN+SOC single point with band energies (12 atoms, 81 k-points, with a search for the band edges over many further k-points): 23 s on 16 vCPUs (AMD EPYC).", "Together these used 14 vCPU-minutes."]}}